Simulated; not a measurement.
{"step": "CH3CH2C(O)CCCHCHCH* + O* → CH3CH2C(O)CCCHCHC* + OH*", "face": "Mo(321)", "about": "Part of a network of reactions for the thermal atomic layer deposition of Mo on itself. The slab was cut from the crystal at rev-vdW-DF2's lattice (a = 3.149 Å), and is 8.2 Å thick, with its lowest 45% of atoms held. It has narrow (110) terraces, between close-packed steps. In rev-vdW-DF2's tests of this slab with Cl, CO and an adatom, a finer k-mesh than the energies' moved an energy of adsorption by up to 0.02 eV (0.9%), a wider cell (where the site was the same) by 0.010 eV (0.5%), and more held layers by 0.007 eV (0.4%), where the percentages are of those energies' mean size.", "method": "Plane-wave PAW DFT in our DFT code. rev-vdW-DF2 made the structures and vibrations, from starts that learned potentials proposed, and r²SCAN+rVV10, optB88-vdW and RPBE are single points on those structures. optB88-vdW is close kin to rev-vdW-DF2, so their agreement shows little, and RPBE has no dispersion, so it binds large fragments too weakly. A star marks what is adsorbed. Each fragment is alone in its cell on a clean face, where a film that grows is crowded and rough. Energies are electronic, with no zero-point energy unless they say so. The slab is Mo99, with its lowest 45 atoms held, in a cell of 1.67 nm² by 25 Å, with a dipole correction. Its k-mesh is 2×2 shifted for structures and 2×2 shifted for energies, which are extrapolated from a Gaussian smearing of 0.2 eV. Each energy had a search for lower electronic states. rev-vdW-DF2's also tested for a magnet, and the other methods have spin only where it found one. Wavenumbers are with the slab held still, so by the reduced mass the stretch of a bond to one of its atoms is too low, by up to about half where that atom is much the lighter. Reactants and products are each at their lowest found, and apart, from runs that aren't among those timed here. Atoms count as bonded within 1.22 times the sum of their covalent radii plus 0.1 Å, and hollows of different stacking aren't told apart.", "search": "The learned potential PET-MAD began 18 scans and 40 guesses with the bonds half made, and refined the lowest, which it also tried at 24 other places. Another learned potential climbed from 32 copies of the lowest tops. DFT tried 4 of the lowest paths, and a lower one may exist. Moves between sites and conformers are taken to be faster than the step. One calculator jumped between all these structures, which is the likely cause of any warning on its trajectory's energy.", "known_errors": ["Against 15 barriers of small molecules on Ru, Rh, Ir and NiAl, derived from measurements (three are those of functionals that match molecular beams, one of them RPBE), the mean absolute error was 0.41 eV (46% of the mean size) in rev-vdW-DF2, 0.50 (55%) in r²SCAN+rVV10, 0.35 (39%) in optB88-vdW and 0.16 (18%) in RPBE. On average rev-vdW-DF2 put the 7 from the gas 0.56 eV (77%) too low, the 5 splittings on the surface 0.29 eV (31%) too low and the 3 recombinations 0.28 eV (22%) too high. In rev-vdW-DF2, 29 differences between them of over 0.2 eV (0.87 on average) were 58% off, and 86% had the right sign. So rev-vdW-DF2 missed our pass mark (0.2 eV and 25%, with differences under 50% off and 85% right in sign). RPBE met it. Trends between faces are barely tested. No measured case had a halogen, a precursor or a large ligand, or was on Mo or a silicide.", "A random 162 steps were searched again on PET-MAD alone, about three times as hard and from another seed. In rev-vdW-DF2 its top was over 0.1 eV lower (about 14% of a typical barrier) in 24, and that much higher in 11. Only 10 of the lower ones were converged saddles that lead to the products, and those were at most 0.5 eV lower.", "As a test of the program alone, VASP made r²SCAN+rVV10 single points on the same structures for 1099 steps of smaller fragments without spin. Its barriers differed from our DFT code's by a mean 0.004 eV (0.6% of their mean size), and by at most 0.03."], "outcome": "The top is a saddle that was converged on DFT's forces, with a negative curvature along its mode. DFT relaxations from its two sides gave the structures before and after it. Those could stop at 0.05 eV/Å, so either may be a shelf and no true minimum.", "top_above_the_reactants_eV": {"rev-vdW-DF2": 1.39, "r²SCAN+rVV10": 1.49, "optB88-vdW": 1.43, "RPBE": 1.28, "range": "0.21 eV, 15% of their mean size (0.10 eV without RPBE)"}, "reaction_energy_eV": {"rev-vdW-DF2": 0.24, "r²SCAN+rVV10": 0.24, "optB88-vdW": 0.22, "RPBE": 0.08, "range": "0.16 eV, 82% of their mean size (0.02 eV without RPBE)", "signs": "agree"}, "rates": {"about": "By transition-state theory, at kT/h over the highest in free energy of the top and the two sides, with no tunnelling, diffusion or count of equivalent paths. Where two fragments meet, a constant is per site, and is to be multiplied by both coverages. The adsorbate's atoms vibrate harmonically on a rigid slab, with imaginary modes and those under 50 cm⁻¹ raised to that, which understates the entropy of what is loosely bound.", "°C": [200, 300, 400], "forward": {"rev-vdW-DF2_zero_point_change_to_the_top_eV": -0.11, "rev-vdW-DF2_prefactor_over_the_top_at_300_°C_per_s": "9.4e+12", "log10_rate_constant_per_s": {"rev-vdW-DF2": [-0.8, 1.7, 3.4], "r²SCAN+rVV10": [-1.8, 0.9, 2.7], "optB88-vdW": [-1.2, 1.3, 3.1], "RPBE": [0.5, 2.7, 4.3], "range": [2.3, 1.8, 1.6], "range_without_RPBE": [1.0, 0.8, 0.7]}}, "backward": {"rev-vdW-DF2_zero_point_change_to_the_top_eV": -0.12, "rev-vdW-DF2_prefactor_over_the_top_at_300_°C_per_s": "5.3e+12", "log10_rate_constant_per_s": {"rev-vdW-DF2": [1.7, 3.6, 5.0], "r²SCAN+rVV10": [0.7, 2.8, 4.3], "optB88-vdW": [1.1, 3.1, 4.6], "RPBE": [1.3, 3.3, 4.7], "range": [1.0, 0.8, 0.7], "range_without_RPBE": [1.0, 0.8, 0.7]}}}, "in_rev-vdW-DF2": {"apart": {"CH3CH2C(O)CCCHCHCH*": "C to 3 Mo (×2); H to 1 Mo; C to 2 Mo; C to 1 Mo (×2); C to 4 Mo; O to 2 Mo", "O*": "O to 3 Mo", "CH3CH2C(O)CCCHCHC*": "C to 3 Mo (×2); C to 2 Mo; C to 1 Mo (×2); C to 4 Mo; O to 2 Mo", "OH*": "O to 2 Mo"}, "along_the_path": {"before": {"eV_against_the_top_on_the_structures_mesh": -1.11, "parting_C1–H2_Å": 1.13, "forming_H2–O18_Å": 2.34, "bonded": "C to 3 Mo (×2); H to 1 Mo; C to 2 Mo; C to 1 Mo (×2); C to 4 Mo; O to 2 Mo (×2)"}, "top": {"eV_against_the_top_on_the_structures_mesh": 0.0, "parting_C1–H2_Å": 1.58, "forming_H2–O18_Å": 1.29, "bonded": "C to 3 Mo (×2); H to 1 Mo; C to 2 Mo; C to 1 Mo (×2); C to 4 Mo; O to 2 Mo (×2)"}, "after": {"eV_against_the_top_on_the_structures_mesh": -0.99, "parting_C1–H2_Å": 3.19, "forming_H2–O18_Å": 0.97, "bonded": "C to 3 Mo (×2); C to 2 Mo; C to 1 Mo (×2); C to 4 Mo; O to 2 Mo (×2)"}}, "at_the_top": {"bonds_to_the_slab_Å": {"C1–Mo(s)": [2.1, 2.15, 2.27], "H2–Mo(s)": [1.88], "C3–Mo(s)": [2.64, 2.69], "C5–Mo(s)": [2.23], "C7–Mo(s)": [2.19, 2.21, 2.4], "C8–Mo(s)": [2.33, 2.33, 2.44, 2.64], "C9–Mo(s)": [2.27], "O10–Mo(s)": [2.09, 2.21], "O18–Mo(s)": [1.99, 2.07]}, "own_bonds_Å": {"C1–C3": 1.45, "C3–C5": 1.47, "C5–C7": 1.45, "C7–C8": 1.47, "C8–C9": 1.44, "C9–O10": 1.38, "C9–C11": 1.5, "C11–C14": 1.53}, "bader_charge_e": -3.44, "bader_charges_e": {"C1": -0.85, "C3": -0.17, "C5": -0.16, "C7": -0.57, "C8": -0.46, "C9": 0.38, "O10": -1.11, "C11": 0.07, "C14": 0.03, "O18": -1.04}, "work_function_eV": {"clean": 4.46, "with_it": 4.3}, "d_band_centre_of_the_bonded_atoms_when_clean_eV": -0.18, "largest_move_of_a_slab_atom_Å": 0.21, "wavenumbers_cm-1": "1613i 51 79 136 176 178 184 209 249 259 277 314 333 338 376 388 430 458 490 496 546 563 645 681 722 738 771 813 877 913 958 989 1036 1041 1133 1149 1192 1223 1252 1273 1310 1334 1358 1412 1437 1451 1647 2845 2901 2921 2993 3002 3009 3029", "structure_Å": "C1 0.00 0.00 0.79; H2 -1.09 -0.92 1.46; C3 -0.48 1.34 1.06; H4 -1.46 1.44 1.57; C5 0.42 2.48 1.28; H6 0.25 3.11 2.16; C7 1.60 2.64 0.45; C8 3.05 2.86 0.54; C9 3.82 2.38 1.65; O10 5.19 2.26 1.53; C11 3.30 2.10 3.04; H12 3.57 2.97 3.67; H13 2.20 2.08 3.00; C14 3.84 0.82 3.66; H15 3.54 -0.06 3.06; H16 3.44 0.68 4.68; H17 4.94 0.83 3.72; O18 -1.78 -2.00 1.57; Mo(s) -0.53 0.37 -1.39; Mo(s) -0.36 -1.94 0.06; Mo(s) 1.97 -0.45 0.04; Mo(s) -0.17 3.37 -0.66; Mo(s) 1.86 1.70 -1.51; Mo(s) 2.21 4.68 -0.67; Mo(s) 4.21 3.12 -1.46; Mo(s) 4.34 0.85 0.06; Mo(s) 6.68 2.38 0.07; Mo(s) -2.73 -3.05 0.17"}}, "notes": ["Whatever has over nine atoms other than H is in a wider cell than the rest. Each energy is taken against its own cell's clean slab."], "run_times": ["a search for a fragment's poses with the learned potential PET-MAD (116 atoms): 1,793 s on 16 vCPUs (Intel Xeon).", "a search for a step's saddles with the learned potential PET-MAD (117 atoms): 3,342 s on 16 vCPUs (Intel Xeon).", "rev-vdW-DF2 search for a saddle and its ends in our DFT code, with the learned potential PET-MAD choosing the steps, 2 runs (117 atoms): 2,204 to 2,236 s each on 16 vCPUs (Intel Xeon).", "rev-vdW-DF2 relaxation of a slab in our DFT code (99 atoms): 82 s on 16 vCPUs (AMD EPYC).", "rev-vdW-DF2 single point on a slab in our DFT code, with a search for lower electronic states, 3 runs (99 to 117 atoms): 57 to 901 s each on 16 vCPUs (AMD EPYC, Intel Xeon).", "r²SCAN+rVV10 single point on a slab in our DFT code, with a search for lower electronic states, 2 runs (99 to 117 atoms): 197 to 238 s each on 16 vCPUs (AMD EPYC).", "optB88-vdW single point on a slab in our DFT code, with a search for lower electronic states, 2 runs (99 to 117 atoms): 81 to 90 s each on 16 vCPUs (AMD EPYC).", "RPBE single point on a slab in our DFT code, with a search for lower electronic states, 2 runs (99 to 117 atoms): 51 to 78 s each on 16 vCPUs (AMD EPYC).", "searches for saddles and their ends with a learned potential, and not DFT (117 atoms): 28 s on one shared H100.", "rev-vdW-DF2 force constants of an adsorbate by finite differences in our DFT code, 3 runs (117 atoms): 1,081 to 2,620 s each on 16 vCPUs (AMD EPYC, Intel Xeon)."]}